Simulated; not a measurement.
{"formula": "P2O5", "space_group": "Fdd2", "property": "point defect", "of": {"defect": "S on O's site", "site": ["O", "16b", 0.0842, 0.3062, 0.0188]}, "method": {"name": "HSE06 supercell at one k-point, with the atoms held where r²SCAN left them after a search in PBEsol, and corrected for its size", "program": "VASP 6.6.1, with our DFT code for the band gap and the permittivities, and pydefect 0.10.1 for the correction", "known_error": "This sort of defect wasn't checked systematically, but donors' levels deeper than 0.1 eV were 0.3 eV from measured ones on average, and anion vacancies' 0.5 eV."}, "notes": ["No charge more positive than +4 was calculated, though it may reach one, so a level may be missing. An electron that might trap itself beside it wasn't sought. Only the nearest neighbours are listed, so longer bonds may be left out.", "The remaining notes are on the crystal's structure and ground state.", "A real form can lie above another if it is made at high pressure or temperature. DFT can also misrank two forms, as r²SCAN puts rutile above anatase, and hcp Co above bcc.", "The gap in r²SCAN is typically 20 to 30% too narrow, by our tests."], "caution": "Some of these results are doubtful; see the notes after them.", "structure": {"cell": {"a": 8.137, "b": 16.367, "c": 5.32}, "sites": [["P", "16b", 0.0802, 0.0753, 0], ["O", "8a", 0, 0, 0.1431], ["O", "16b", 0.0709, 0.3637, 0.4746], ["O", "16b", 0.0842, 0.3062, 0.0188]], "relaxed_in": "r²SCAN", "starting_structure": "a measured one from the Crystallography Open Database"}, "values": {"host_band_gap_eV": 7.62, "stable_charges": null, "transition_levels": [{"charges": "+4/+2", "above_valence_band_eV": 0.81, "below_conduction_band_eV": 6.81}, {"charges": "+2/+1", "above_valence_band_eV": 1.47, "below_conduction_band_eV": 6.15}, {"charges": "+1/0", "above_valence_band_eV": 1.81, "below_conduction_band_eV": 5.81}, {"charges": "0/-2", "above_valence_band_eV": null, "below_conduction_band_eV": null}]}, "ground_state": {"method": "r²SCAN", "program": "our DFT code", "energy_above_hull_meV_per_atom": 7, "magnetic_order": "none"}, "notes_on_the_results": {"notes": ["Charges from +4 to −2 were calculated, in a supercell of 84 atoms whose images lie 10.6 Å apart. There, at one mean-value k-point, away from Γ, VASP relaxed 28 defect structures with PBEsol, and then, with r²SCAN, the best at each charge that the defect held. A relaxation stops, often at its first step in the second functional, once it is predicted to gain under 4 meV more in the first or 8 meV in the second, and that gain is counted. One that runs out of steps may have up to 50 meV left. The size correction (after Kumagai and Oba) uses a static permittivity of 3.5 to 5.6 by axis. Of three sites it is on the one that is lowest at a charge of 0, by 0.30 and 0.65 eV in PBEsol. Its other charges were started only there, and on another site its levels may differ.", "VASP then ran HSE06 on seven of the defect's structures and on the perfect cell, with the atoms held. Those are the states that were stable in r²SCAN or might become so, and the hybrid hasn't tested any other charge. The valence-band top is the perfect cell's highest level, moved by r²SCAN's step from its k-point to the true top, and the gap of 7.6 eV is HSE06's by our DFT code.", "The study in r²SCAN has these doubts. At a charge of −2, but for the move of the conduction-band bottom to HSE06's, electrons are bound hardly more deeply than in the perfect crystal, if at all, and may lie on the host. So that charge isn't counted. Whether a charge more negative than 0 is stable isn't known, since that turns on an energy that this method can't give. The hybrid ran only on its structures, so a level beside a charge of −2 isn't settled here either.", "As the Fermi level rises through the gap, the defect's charge seems to go from +4 to +2, then +1, then 0, then −2. (+4/+2) lies 0.81 eV above the valence-band top and 6.81 eV below the conduction-band bottom. It takes more than one electron at once (negative U), and there the charge +3 lies 1.37 eV higher. (+2/+1) lies 1.47 eV above the valence-band top and 6.15 eV below the conduction-band bottom. (+1/0) lies 1.81 eV above the valence-band top and 5.81 eV below the conduction-band bottom. (0/−2) isn't settled, and came out 6.14 eV above the valence-band top and 1.49 eV below the conduction-band bottom. It takes more than one electron at once (negative U), and there the charge −1 lies 0.78 eV higher.", "Counting from the valence-band top, the study from r²SCAN's energies, in the same gap, has (+4/+2) at 0.76 eV; (+2/+1) at 1.23 eV; (+1/0) at 1.87 eV; (0/−2) at 6.05 eV. Not all of that study's levels are settled.", "At a charge of 0, it has 1 P at 1.87 Å, where O had 1 P at 1.45 Å, and lies 0.4 Å off the site. At a charge of +1, with one unpaired electron and 72% of the atoms' spin on one S, it has 1 P at 1.98 Å, where O had 1 P at 1.45 Å, and lies 0.4 Å off the site. At a charge of −2, it has 1 P at 1.86 Å, where O had 1 P at 1.45 Å, and lies 0.5 Å off the site, and one O atom has moved 1.2 Å away from the defect's site. At a charge of +2, it has 1 O at 1.70 Å and 1 P at 2.05 Å, where O had 1 P at 1.45 Å, and lies 0.8 Å off the site, and one O atom has moved 0.9 Å towards the defect's site. At a charge of +4, it has 2 O at 1.63 to 1.71 Å, where O had 1 P at 1.45 Å (of which 1 P is now 3.67 Å away), and lies 1.0 Å off the site, and one P atom has moved 2.5 Å away from the defect's site.", "In the study in r²SCAN, the last hole at a charge of +4 and +2 is bound hardly more deeply, if at all, than one that traps itself in the perfect crystal, which gains 1.31 eV with its self-interaction avoided. So it may belong or pass to the host, and those charges may not be stable. HSE06 often makes so wide a gap too narrow, by a few tenths of an eV or, in the widest, by over 2 eV, so levels may lie further from one edge or both than is given, and one just inside the true gap may be missed.", "The remaining notes are on the crystal's structure and ground state.", "The crystal lies 7 meV per atom above another structure of this formula, a measured one (COD 2003536) in space group Pnma, whose strongest bonds, judged by their lengths, form layers."]}, "run_times": {"this_property": ["Our DFT code, r²SCAN single point (14 atoms, 48 k-points): 12 s on 4 vCPUs (AMD EPYC).", "Our DFT code, HSE06 single point with band energies (14 atoms, 32 k-points, bands at 1 k-point): 31 s on 16 vCPUs (AMD EPYC).", "Our DFT code, r²SCAN single point with band energies (14 atoms, 96 k-points, bands at 4 k-points): 17 s on 4 vCPUs (AMD EPYC).", "Our DFT code, r²SCAN DFPT Γ-point phonons, permittivity and Born charges with their ground state (14 atoms, 48 k-points, further k-points of its own for the field's response): 18 s on 16 vCPUs (AMD EPYC).", "pydefect, finite-size charge corrections, 34 runs: 2 to 3 s each on 4 vCPUs (AMD EPYC), summing to 83 s.", "Its runs, timed or not, include those on the perfect crystal, and the semilocal search for the defect's structures."]}}